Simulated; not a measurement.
{"film": "borophosphosilicate glass with three B and two P to 14 Si", "gas": "Ne", "method": "Plane-wave PAW DFT in VASP 6.6.1, at Γ, in fixed periodic cells with one neutral molecule or atom of the gas. The learned potential PET-MAD-S 1.6, with D3, proposed the sites and paths, and chose the optimiser's steps. Any structure here was then relaxed on r²SCAN+rVV10's own forces, with a cutoff of 400 eV and VASP's standard PAW datasets for most non-metals. Those settings also gave the vibrations, and leave multiple bonds such as N₂'s about 1% too long. Energies are single points at those structures, with more accurate datasets and a cutoff of 600 eV, in r²SCAN+rVV10, rev-vdW-DF2, PBE0-D3(BJ) and r²SCAN. The last lacks long-range dispersion, and any of them may prefer another site or path than the first's. Spin is assumed to be absent. Energies have no zero-point or thermal term, unless they say so.", "cells": "The film is modelled by 5 periodic cells, with no surface, which were chosen from 12 for a low energy and a wide gap. Each was built from chosen groups, with no dangling bond, by Wooten, Winer and Weaire's bond switching on our own rough springs, at a chosen 2.18 g/cm³, so its chemistry is assumed, and a deposited film has more defects. The learned potential PET-MAD-S 1.6 then relaxed each, with or without a brief anneal, and kept whichever of 40 or more local disturbances lowered it, and r²SCAN+rVV10 relaxed it to zero stress. This case tried 5 of them, with their atoms relaxed again in VASP.", "check_against_measurements": "This case has no verdict of its own. r²SCAN+rVV10's medians, with zero-point energy, were compared with measurements by marks that were set beforehand. Plain, melt-quenched amorphous SiO₂ passes, against silica glass. For He, Ne, H₂, O₂, Ar and N₂ the barriers to diffusion are off by 0.11 eV (14%) on average, and the permeabilities, at 200 to 1,000 °C, by a factor of 5. With Kr too, the permeabilities' activation energies are off by 0.16 eV (19%). Ar's barriers are too high, and O₂'s and N₂'s too low. SiO₂ of ordinary density that was built by bond switching is too open: its permeabilities are about 30 times too high, and their activation energies just miss their mark of 25%. A looser set of four barriers to diffusion, whose real films may differ from these cells, is off by 44%, and misses its mark of 35%. He's in amorphous ZrSiO₄ is within 1%, and water's is too low by under 10% in SiO₂ and by about a quarter in porous SiCOH, but H₂'s in hydrogenated carbon is six times too high. Against membranes that probably have pores or defects, with no mark, the activation energies of He and H₂ in SiC:H are six to eight times too high, and in the most methylated SiCOH, He's is about 20% too high and CO₂'s a third of the measured one. So a deposited film may pass a gas far more easily than these cells do.", "known_errors": "These are of the barrier to permeation in r²SCAN+rVV10, with percentages of the values' mean size. A case's cells scatter by 0.42 eV (37%) on average, as a standard deviation, so a median of five is itself rough. In cells of 22 films, nearly all of light elements, eight k-points or single points in a second code (our DFT code) each moved it by under 0.01 eV (under 1%) on average. Relaxing at the final settings moved it by 0.02 eV (1%), mostly through one cell that fell by a fifth. In the learned potential, eight copies of the cell with one molecule lowered it by 0.04 eV (3%) on average, and by up to 0.12 eV, in the 20 that converged. A harder search from another seed gave the same value, to 0.03 eV, in 24 of 28 cells, a lower one in two, a higher one in one, and no path in one. ", "film_alone": {"atoms_in_a_cell": {"Si": 28, "B": 6, "P": 4, "O": 75}, "density_g_per_cm3": 2.26, "median_gap_at_Γ_eV": {"r²SCAN+rVV10": 5.76, "rev-vdW-DF2": 5.02, "PBE0-D3(BJ)": 7.77, "r²SCAN": 5.89}}, "definitions": "A cell's path is the lowest that was found on which the gas can go on without end, in any one direction, through the periodic film. A window is a narrow place between two voids, and a top is a maximum of the energy along a path. The barrier to permeation is the highest top's energy minus the free gas's, and is negative where the whole path lies below that. The barrier to diffusion is that top's energy minus the cell's lowest site's, for a gas that has come to equilibrium among the sites. The gas has to stay whole, with no new covalent bond, though it may bind to a metal's ion, and H₂O, NH₃, HF and H₂ to any cation. Nothing here includes pinholes, cracks, grain boundaries, pores wider than a cell or transport after a reaction, any of which can carry far more in a real film. The potential searched the windows, dropping any hop in which the gas reacts, and it alone shows that a path joins up. DFT converged those of its tops that could be the highest, and their rivals, and then relaxed to both sides of the highest. A ring is a loop of the film's bonds at that top. The gas is followed in straight lines from the top to the minima on both sides, and may cross the smallest ring well before or after the top, which counts only if that ring is still whole. A larger ring is also named if one was found around the gas at the top. A top's lowest vibration is taken for the one along the path, and is left out. The gas's vibrations are harmonic, with the film held. One whose force constant is negative or under 0.05 eV/Å² is listed as soft, and is raised to that wherever it's used. The film's strain energy is that of its atoms as they stand, with the gas taken away, minus the relaxed film's. Two of the film's atoms count as bonded up to 0.33 Å beyond their covalent radii's sum, but not a metal to a metal, Si or Ge, nor two cations that only share an edge. A bond is listed as broken or made only if their distance also changes by more than 0.5 Å.", "cells_with_a_value": 5, "median_barrier_to_permeation_eV": {"r²SCAN+rVV10": 0.22, "rev-vdW-DF2": 0.38, "PBE0-D3(BJ)": 0.38, "r²SCAN": 0.33}, "methods_with_dispersion_agree_on_that": {"on_the_sign": true, "spread_eV": 0.16, "as_a_percent_of_r²SCAN+rVV10's": 73}, "median_barrier_to_diffusion_eV": {"r²SCAN+rVV10": 0.37, "rev-vdW-DF2": 0.49, "PBE0-D3(BJ)": 0.46, "r²SCAN": 0.39}, "r²SCAN+rVV10's_medians_with_the_gas's_zero-point_energy_eV": {"permeation": 0.24, "diffusion": 0.38}, "rough_permeability": {"about": "By transition-state theory at each cell's highest top alone: (kT/h) × (q_top/q_gas) × exp(−E/kT) × L²/(3V) ÷ RT. E is the barrier to permeation with no zero-point energy, L the path's repeat and V the cell's volume. q_top is the partition function of the gas's vibrations there, less the lowest, and q_gas the free ideal gas's in a unit volume, both from the bottoms of their wells. Every method takes r²SCAN+rVV10's vibrations. For a dilute gas, the flux through a film is this times the difference in pressure, divided by the thickness. It leaves out other paths and tops, tunnelling, the film's own motion and any change in the film on heating. It's therefore uncertain by a power of ten at best, and by many where the barrier is high, the film is cold or the cells differ.", "median_log10_of_mol_per_m_s_Pa": {"25 °C": {"r²SCAN+rVV10": -17.4, "rev-vdW-DF2": -20.1, "PBE0-D3(BJ)": -20.1, "r²SCAN": -19.3}, "200 °C": {"r²SCAN+rVV10": -15.9, "rev-vdW-DF2": -17.6, "PBE0-D3(BJ)": -17.6, "r²SCAN": -17.1}, "400 °C": {"r²SCAN+rVV10": -15.2, "rev-vdW-DF2": -16.3, "PBE0-D3(BJ)": -16.3, "r²SCAN": -16.0}, "900 °C": {"r²SCAN+rVV10": -14.4, "rev-vdW-DF2": -15.0, "PBE0-D3(BJ)": -15.1, "r²SCAN": -14.9}}, "r²SCAN+rVV10's_in_each_cell": {"25 °C": [-17.4, -22.4, -23.0, -17.0, -15.7], "200 °C": [-15.9, -19.3, -19.6, -15.7, -14.8], "400 °C": [-15.2, -17.7, -17.9, -15.1, -14.4], "900 °C": [-14.3, -16.0, -16.1, -14.4, -13.8]}}, "by_cell": {"cell 1": {"search": "The potential tried 71 windows and relaxed 12 hops among 26 sites, in 6,794 force calls. The path repeats after 16.4 Å. DFT was run at 2 of its 6 tops, and at 0 of rival paths.", "highest_top": {"energy_above_the_free_gas_eV": {"r²SCAN+rVV10": 0.22, "rev-vdW-DF2": 0.38, "PBE0-D3(BJ)": 0.38, "r²SCAN": 0.33}, "r²SCAN+rVV10": {"it_is": "the highest of a few structures that were relaxed across the path, as no saddle converged near the proposed one", "zero-point_energy_above_the_free_gas's_eV": 0.02, "gas's_wavenumbers_per_cm": [140, 240], "nearest_contacts_Å": "Ne···O 2.45, Ne···O 2.60, Ne···O 2.71, Ne···O 2.75, Ne···Si 2.76, Ne···O 2.80", "gas's_Bader_charge": -0.02, "from_its_centre_to_the_untouched_film's_nearest_atom_Å": 2.04, "film's_largest_move_Å": "O 0.57", "film's_strain_energy_eV": 0.16, "film's_bonds_changed": "none", "film's_atoms_within_4_Å_of_that_centre": "O 1.85 -1.22 1.04; O -0.27 1.99 -1.65; O -2.43 -0.57 1.05; O -2.48 0.58 -1.01; Si -1.70 1.99 -0.88; O 1.90 -1.57 -1.33; B -2.74 -0.53 -0.27; O -1.46 2.37 0.69; O -0.47 -1.97 2.08; P 2.86 -1.47 -0.11; Si 1.11 -2.20 2.11; O 1.29 0.37 -2.97; O -1.31 1.14 2.94; Si -2.06 -1.78 2.06; Si 1.57 -1.19 -2.87; Si 0.55 1.78 -3.03; O 3.61 -0.09 -0.23; P -1.88 2.25 2.19; O -3.32 -1.62 -0.87; O 0.26 -2.02 -3.28"}}, "barrier_to_diffusion_eV": {"r²SCAN+rVV10": 0.37, "rev-vdW-DF2": 0.49, "PBE0-D3(BJ)": 0.46, "r²SCAN": 0.39}, "the_step_across_that_top_in_r²SCAN+rVV10": {"gas's_move_Å": 5.1, "film's_largest_move_Å": 0.2, "smallest_ring_found_that_the_gas_passes_through": "Si₅BPO₇", "top_above_the_minima_on_its_two_sides,_at_the_relaxations'_settings_eV": [0.36, 0.26]}}, "cell 2": {"search": "The potential tried 73 windows and relaxed 26 hops among 22 sites, in 13,607 force calls. The path repeats after 11.6 Å. DFT was run at 2 of its 5 tops, and at 2 of rival paths.", "highest_top": {"energy_above_the_free_gas_eV": {"r²SCAN+rVV10": 0.48, "rev-vdW-DF2": 0.64, "PBE0-D3(BJ)": 0.67, "r²SCAN": 0.6}, "r²SCAN+rVV10": {"it_is": "the highest of a few structures that were relaxed across the path, as no saddle converged near the proposed one", "zero-point_energy_above_the_free_gas's_eV": 0.03, "gas's_wavenumbers_per_cm": [210, 250], "nearest_contacts_Å": "Ne···O 2.41, Ne···O 2.45, Ne···O 2.50, Ne···B 2.61, Ne···O 2.72, Ne···O 2.79", "gas's_Bader_charge": -0.03, "from_its_centre_to_the_untouched_film's_nearest_atom_Å": 2.02, "film's_largest_move_Å": "O 0.44", "film's_strain_energy_eV": 0.27, "film's_bonds_changed": "none", "film's_atoms_within_4_Å_of_that_centre": "O 0.01 -2.02 1.31; O -0.41 2.28 0.80; O 0.84 -0.36 -2.33; B -0.01 1.72 1.96; O 0.52 2.05 -1.71; O -2.27 -1.58 0.35; O -1.36 0.73 -2.42; O -0.93 0.95 2.61; Si 0.46 -1.95 -2.15; P 0.14 0.98 -2.79; O 1.28 -2.59 -0.91; O -1.12 -2.12 -1.92; Si -0.06 3.07 -0.56; Si 1.33 -2.79 0.70; P -1.52 -2.38 1.47; O 1.27 1.91 2.40; Si -2.57 -1.99 -1.22; O 2.68 -2.13 1.28; O -1.86 -1.55 2.74; Si -1.10 -0.35 3.54; O -3.38 -0.76 -1.91"}}, "barrier_to_diffusion_eV": {"r²SCAN+rVV10": 0.63, "rev-vdW-DF2": 0.74, "PBE0-D3(BJ)": 0.75, "r²SCAN": 0.67}, "the_step_across_that_top_in_r²SCAN+rVV10": {"gas's_move_Å": 4.7, "film's_largest_move_Å": 0.2, "smallest_ring_found_that_the_gas_passes_through": "Si₄BP₂O₇", "top_above_the_minima_on_its_two_sides,_at_the_relaxations'_settings_eV": [0.48, 0.5]}}, "cell 3": {"search": "The potential tried 74 windows and relaxed 27 hops among 22 sites, in 13,645 force calls. The path repeats after 11.6 Å. DFT was run at 2 of its 5 tops, and at 4 of rival paths.", "highest_top": {"energy_above_the_free_gas_eV": {"r²SCAN+rVV10": 0.52, "rev-vdW-DF2": 0.71, "PBE0-D3(BJ)": 0.71, "r²SCAN": 0.65}, "r²SCAN+rVV10": {"it_is": "the highest of a few structures that were relaxed across the path, as no saddle converged near the proposed one", "zero-point_energy_above_the_free_gas's_eV": 0.03, "gas's_wavenumbers_per_cm": [190, 290], "nearest_contacts_Å": "Ne···B 2.30, Ne···O 2.42, Ne···O 2.52, Ne···O 2.59, Ne···Si 2.61, Ne···O 2.65", "gas's_Bader_charge": -0.03, "from_its_centre_to_the_untouched_film's_nearest_atom_Å": 1.92, "film's_largest_move_Å": "O 0.53", "film's_strain_energy_eV": 0.23, "film's_bonds_changed": "none", "film's_atoms_within_4_Å_of_that_centre": "B 0.76 2.07 0.65; O 0.93 2.12 -0.71; O -1.82 -1.64 -0.57; O -0.84 -0.20 -2.45; Si -1.11 -2.23 0.79; O 0.42 -2.56 0.52; O -1.32 -1.14 2.02; O 1.93 -1.04 1.54; O 1.74 1.56 1.45; B 1.69 -2.10 0.73; O -0.41 2.52 1.19; P -1.61 -1.37 -2.11; Si 2.33 0.32 2.28; Si 0.26 3.02 -1.88; O 3.40 -0.53 -1.30; O 2.69 -2.68 0.00; O -1.02 2.49 -2.69; P -0.77 -1.40 3.47; O -0.98 -2.67 -2.71"}}, "barrier_to_diffusion_eV": {"r²SCAN+rVV10": 0.7, "rev-vdW-DF2": 0.83, "PBE0-D3(BJ)": 0.81, "r²SCAN": 0.73}, "the_step_across_that_top_in_r²SCAN+rVV10": {"gas's_move_Å": 7.1, "film's_largest_move_Å": 0.1, "smallest_ring_found_that_the_gas_passes_through": "Si₆BPO₈", "larger_ring_found_around_the_gas_at_the_top": "Si₅B₃PO₉", "top_above_the_minima_on_its_two_sides,_at_the_relaxations'_settings_eV": [0.68, 0.63]}}, "cell 4": {"search": "The potential tried 72 windows and relaxed 16 hops among 22 sites, in 6,688 force calls. The path repeats after 12.0 Å. DFT was run at 1 of its 4 tops, and at 2 of rival paths.", "highest_top": {"energy_above_the_free_gas_eV": {"r²SCAN+rVV10": 0.18, "rev-vdW-DF2": 0.32, "PBE0-D3(BJ)": 0.33, "r²SCAN": 0.29}, "r²SCAN+rVV10": {"it_is": "a converged saddle", "zero-point_energy_above_the_free_gas's_eV": 0.02, "gas's_wavenumbers_per_cm": [140, 240], "nearest_contacts_Å": "Ne···B 2.47, Ne···O 2.55, Ne···O 2.58, Ne···O 2.66, Ne···O 2.71, Ne···O 2.72", "gas's_Bader_charge": -0.02, "from_its_centre_to_the_untouched_film's_nearest_atom_Å": 2.25, "film's_largest_move_Å": "O 0.31", "film's_strain_energy_eV": 0.11, "film's_bonds_changed": "none", "film's_atoms_within_4_Å_of_that_centre": "B -0.84 0.04 2.32; O 1.06 -0.84 -2.16; O -0.24 1.28 2.23; O 2.48 0.62 -0.74; O -1.55 -1.21 -1.87; O -2.08 -0.16 1.75; Si -0.41 -0.56 -2.81; O -0.20 -0.98 2.96; O -0.62 1.05 -2.91; P 2.54 -0.34 -1.97; O 2.26 1.83 1.48; Si -3.08 0.77 0.87; O -2.38 2.22 0.77; O -3.36 0.16 -0.59; Si 1.16 1.97 2.63; Si 3.26 1.67 0.23; Si -3.16 -0.96 -1.73"}}, "barrier_to_diffusion_eV": {"r²SCAN+rVV10": 0.34, "rev-vdW-DF2": 0.42, "PBE0-D3(BJ)": 0.41, "r²SCAN": 0.36}, "the_step_across_that_top_in_r²SCAN+rVV10": {"gas's_move_Å": 6.1, "film's_largest_move_Å": 0.0, "smallest_ring_found_that_the_gas_passes_through": "Si₅BPO₇", "top_above_the_minima_on_its_two_sides,_at_the_relaxations'_settings_eV": [0.33, 0.33]}}, "cell 5": {"search": "The potential tried 71 windows and relaxed 12 hops among 18 sites, in 4,191 force calls. The path repeats after 16.9 Å. DFT was run at 3 of its 8 tops, and at 0 of rival paths.", "highest_top": {"energy_above_the_free_gas_eV": {"r²SCAN+rVV10": 0.12, "rev-vdW-DF2": 0.25, "PBE0-D3(BJ)": 0.25, "r²SCAN": 0.23}, "r²SCAN+rVV10": {"it_is": "a converged saddle", "zero-point_energy_above_the_free_gas's_eV": 0.02, "gas's_wavenumbers_per_cm": [130, 220], "nearest_contacts_Å": "Ne···O 2.53, Ne···O 2.62, Ne···O 2.65, Ne···O 2.68, Ne···O 2.79, Ne···P 2.86", "gas's_Bader_charge": -0.02, "from_its_centre_to_the_untouched_film's_nearest_atom_Å": 2.42, "film's_largest_move_Å": "O 0.29", "film's_strain_energy_eV": 0.07, "film's_bonds_changed": "none", "film's_atoms_within_4_Å_of_that_centre": "O 1.25 -0.87 2.01; O -1.71 -0.39 -1.95; O 0.79 1.16 -2.25; O -1.34 -1.68 1.60; O 0.65 2.71 -0.21; P 0.14 2.41 -1.53; Si 0.13 -2.02 2.19; O -1.44 2.12 -1.57; P -2.39 0.88 -1.93; O 0.68 -3.28 1.35; Si 0.55 0.41 -3.69; Si 2.85 -0.91 2.34; O -3.55 1.02 -0.92; O 0.36 -1.18 -3.65; Si -2.82 -2.28 1.43; O -3.25 -2.30 -0.15"}}, "barrier_to_diffusion_eV": {"r²SCAN+rVV10": 0.29, "rev-vdW-DF2": 0.33, "PBE0-D3(BJ)": 0.31, "r²SCAN": 0.29}, "the_step_across_that_top_in_r²SCAN+rVV10": {"gas's_move_Å": 4.1, "film's_largest_move_Å": 0.3, "smallest_ring_found_that_the_gas_passes_through": "Si₇BP₃O₁₁", "top_above_the_minima_on_its_two_sides,_at_the_relaxations'_settings_eV": [0.18, 0.29]}}}, "run_times": ["r²SCAN+rVV10 relaxation and vibrations of the free gas, in VASP (1 atoms): 50 s on 16 vCPUs (AMD EPYC).", "single points in r²SCAN+rVV10, then rev-vdW-DF2, then r²SCAN, then PBE0-D3(BJ), in VASP, 16 runs (1 to 114 atoms): 209 to 2,124 s each on 16 vCPUs (AMD EPYC, Intel Xeon).", "r²SCAN+rVV10 relaxation of the film alone, in VASP, 8 runs (113 atoms): 315 to 996 s each on 16 vCPUs (AMD EPYC, Intel Xeon).", "the search for sites and paths with the learned potential PET-MAD-S 1.6, 5 runs (114 atoms): 666 to 2,501 s each on 16 vCPUs (AMD EPYC, Intel Xeon).", "r²SCAN+rVV10 relaxation of the gas at a site, in VASP, 20 runs (114 atoms): 171 to 798 s each on 16 vCPUs (AMD EPYC, Intel Xeon).", "r²SCAN+rVV10 search for the saddle at a top, in VASP, 18 runs (114 atoms): 431 to 1,898 s each on 16 vCPUs (AMD EPYC, Intel Xeon).", "r²SCAN+rVV10 relaxations from both sides of the highest top, in VASP, 5 runs (114 atoms): 1,123 to 2,129 s each on 16 vCPUs (AMD EPYC, Intel Xeon).", "single points in r²SCAN+rVV10, in VASP, 10 runs (113 atoms): 187 to 563 s each on 16 vCPUs (AMD EPYC, Intel Xeon).", "r²SCAN+rVV10 vibrations of the gas in the held film, in VASP, 10 runs (114 atoms): 441 to 814 s each on 16 vCPUs (AMD EPYC, Intel Xeon)."]}